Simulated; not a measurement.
{"property": "adsorption energy", "adsorbate": "AlMeCl2", "adsorbate_name": "dichloro(methyl)aluminium", "adsorbate_formula": "CH3AlCl2", "surface": "bare Ir(111)", "series": ["Adsorption of the methylaluminium chlorides on bare Ir(111), changing the number of Cl", "Adsorption of compounds of Al on bare Ir(111), changing the ligands", "Adsorption of AlMeCl2 on the close-packed faces of bare metals, changing the metal"], "definition": "The energy of the slab with one adsorbate, less those of the relaxed clean slab and the free adsorbate, so that a negative one means binding. It has no zero-point, thermal or spin–orbit term.", "method": "Plane-wave PAW DFT, with a dipole correction and Gaussian smearing of 0.2 eV, extrapolated to none. r²SCAN+rVV10 relaxed the slabs at a cutoff of 570 eV with a shifted 2×2 mesh, and their energies are single points with a shifted 3×3 mesh. rev-vdW-DF2 and vdW-DF2 each relaxed the lowest structure and its references again, with no search of its own (so a looser form may be lower in it) and with the slab scaled to its own lattice, at 510 eV (570 for vdW-DF2). The free adsorbate is in a box, at Γ with 0.01 eV of smearing. The DFT code's cutoffs are the middle of a smooth edge, and its single points have its search for lower electronic states. The slab's runs have no spin.", "slab": "The slab was cut from the bulk crystal, with 4 atomic layers. The lowest 2 are held at the bulk's places. Its cell has 64 Ir, and one adsorbate on one side, which is 0.98 per nm².", "search": "The learned potential PET-MAD with D3 and another learned potential proposed poses from 240 starts and 48 further moves. DFT took a few steps in 10 trials, and went on to relax 4. The search was for the whole molecule, and didn't look for its reactions, whose products may lie much lower. Starts were put in contact, so a barrier may lie between the gas and a structure here.", "known_errors": "Against 16 measured energies of NH₃ and small organic molecules on Cu, Ag, Au and Pt, r²SCAN+rVV10 failed our check. It missed them by 0.22 eV on average (31% of their mean), always binding too strongly, and changes between like cases by 0.22 eV (42%). The other methods' errors in the energies were 11% in rev-vdW-DF2, 34% in vdW-DF2 and 55% in RPBE (4 cases). None of those adsorbates had Al or Cl. Against the RPA on its own structures, on Cu, Ru, Mo and TiN, r²SCAN+rVV10 bound molecules more strongly by 0.42 eV on average (44%, in 38 cases), and atoms and radicals by 0.45 eV (12%, in 17). rev-vdW-DF2 did so by 21% and 13%. In 70 random cases, two searches that were at least as thorough as this one differed by over 0.05 eV in five (by up to 1.2 eV, or about 50%), and in a sixth only one of them found a minimum with the molecule whole. So a lower structure is missed in a few per cent or more. In 25 cases, 1.3 to 2 times the area moved the energy by 0.02 eV on average (1%), and 0.19 at most. On ten metallic faces two more held layers moved CO's and O's energies by 0.06 eV on average (2%), and by 0.13 at most. ", "notes": ["The energies count from a single molecule, but its vapour can be largely dimers or larger clusters, from which it would bind less strongly."], "adsorption_energy_eV": {"r²SCAN+rVV10": -2.33, "rev-vdW-DF2": -1.94, "vdW-DF2": null}, "why_null": {"vdW-DF2": "It didn't keep this form in that functional. It is split into AlCl2 (bonded to the surface's Ir) and CH3 (bonded to the surface's Ir). Within the adsorbate 1 Al–C bond opened."}, "agreement": "The 2 functionals agree on the sign. They span 0.39 eV, or 17% of r²SCAN+rVV10's value.", "log10_of_the_desorption_rate_per_s": {"about": "Only an estimate, which takes the binding energy for the barrier. Its prefactor of 1e16 per second is assumed, and could be off by two or three powers of ten. Each 0.1 eV of error in the energy is about another, and r²SCAN+rVV10 mostly binds too strongly, so the true rate is probably higher, and may lie outside the range. A reaction may come first.", "150 °C": {"r²SCAN+rVV10": -12, "range_over_the_functionals": [-12, -7]}, "300 °C": {"r²SCAN+rVV10": -4, "range_over_the_functionals": [-4, -1]}}, "in_r²SCAN+rVV10": {"geometry": {"about": "A bond here is a distance within 0.4 Å of the sum of two covalent radii, or 0.3 Å with H.", "binding": "Its Al is bonded to 3 Ir of the surface; its C is bonded to 1 Ir of the surface; 1 of its Cl is bonded to 1 Ir of the surface.", "bonds_to_the_surface": {"adsorbate Al (which had bonds to 1 C and 2 Cl) to surface Ir": {"ang": [2.44, 2.54, 2.92], "bond_index_ICOBI": [0.49, 0.29, 0.13]}, "adsorbate C (which had bonds to 1 Al and 3 H) to surface Ir": {"ang": [2.18], "bond_index_ICOBI": [0.54]}, "adsorbate Cl (which had bonds to 1 Al) to surface Ir": {"ang": [2.49], "bond_index_ICOBI": [0.28]}}, "height_of_its_lowest_Al_over_the_outermost_Ir_ang": 2.11, "its_most_changed_bonds_free_and_adsorbed_ang": {"Al–C": [[1.923, 2.267]], "Al–Cl": [[2.087, 2.24], [2.087, 2.106]], "C–H": [[1.093, 1.109], [1.092, 1.094], [1.09, 1.09]]}, "angles_free_and_adsorbed_deg": {"at its bonded Al": [[116.7, 121.2, 122.1], [99.1, 99.3, 110.0]]}, "largest_move_in_the_slab_but_for_H_ang": {"Ir": 0.22}, "shortest_distance_to_its_periodic_images_ang": 6.62}, "parts_of_the_energy_eV": {"straining_the_slab": 0.36, "straining_the_adsorbate": 2.7, "joining_the_two_in_those_shapes": -5.39}, "rVV10's_term_within_the_whole_eV": -0.59, "bader_charges_e": {"net_on_the_adsorbate's_atoms": 0.61, "at_its_closest_bonds_before_and_after": {"adsorbate C (which had bonds to 1 Al and 3 H)": [-0.78, -0.37], "adsorbate Cl (which had bonds to 1 Al)": [-0.83, -0.66], "adsorbate Al (which had bonds to 1 C and 2 Cl)": [2.39, 2.38], "surface Ir": [-0.07, -0.59]}}, "dipole_of_the_free_adsorbate_debye": 2.0, "work_function_clean_and_covered_eV": [5.63, 5.6], "d_band_centre_of_the_clean_site_from_the_fermi_level_eV": {"Ir": -2.32}, "other_relaxed_structures": [{"binding": "Its Al is bonded to 3 Ir of the surface; its C is bonded to 1 Ir of the surface; 1 of its Cl is bonded to 1 Ir of the surface.", "closest_bonds": ["adsorbate Al (which had bonds to 1 C and 2 Cl) to surface Ir, 2.43 Å", "adsorbate Al (which had bonds to 1 C and 2 Cl) to surface Ir, 2.55 Å"], "energy_from_the_same_zero_eV": -2.29}, {"binding": "Its Al is bonded to 1 Ir of the surface; 2 of its Cl are each bonded to 1 Ir of the surface.", "closest_bonds": ["adsorbate Al (which had bonds to 1 C and 2 Cl) to surface Ir, 2.46 Å", "adsorbate Cl (which had bonds to 1 Al) to surface Ir, 2.46 Å"], "energy_from_the_same_zero_eV": -2.19}], "structure": {"about": "In Å, from the slab's nearest atom, with z along the outward normal.", "cell_ang": [[10.844, 0.0, 0.0], [-5.422, 9.391, 0.0], [0.0, 0.0, 28.0]], "adsorbate": ["Al -1.63 0.35 1.91", "C 0.58 -0.13 2.10", "H 0.18 0.57 2.87", "H 1.63 0.17 2.11", "H 0.50 -1.14 2.49", "Cl -2.35 -0.70 3.59", "Cl -1.56 2.54 2.35"], "nearest_atoms_of_the_slab": ["Ir 0.00 0.00 0.00", "Ir -2.83 0.01 -0.19", "Ir -1.42 2.43 -0.13", "Ir 2.68 0.04 -0.23", "Ir 1.31 -2.34 -0.23", "Ir 1.32 2.40 -0.22", "Ir -1.43 -2.33 -0.21", "Ir -2.78 4.75 -0.22", "Ir -4.16 2.38 -0.22", "Ir -0.05 4.75 -0.22"]}}, "as_the_other_functionals_relaxed_it": {"rev-vdW-DF2": {"lattice_longer_by_percent": 0.6, "bond_from_its_Al_to_Ir_ang": 2.45}}, "orbital_levels_from_the_vacuum_eV": {"about": "An empty level within 1.2 eV of the vacuum is left out.", "r²SCAN+rVV10": {"free_adsorbate": {"highest_filled": -7.84, "lowest_empty": -1.33}}}, "runs_below": "They are those on the slab with its adsorbate, and any that ran out of memory. The references' had like inputs, and are left out with their warnings. The first steps were stopped after six on purpose, which the DFT code can call a failure.", "run_times": ["relaxations with a learned potential, and not DFT (71 atoms): 27 s on one shared H100.", "search for poses with the learned potential PET-MAD-S 1.6.0 and D3 (71 atoms): 488 s on 16 vCPUs (Intel Xeon).", "r²SCAN+rVV10 first steps from several poses in the DFT code, 3 runs (71 atoms): 571 to 1,523 s each on 8 vCPUs (AMD EPYC, Intel Xeon).", "r²SCAN+rVV10 relaxation, 2 runs (71 atoms): 146 to 263 s each on 8 vCPUs (AMD EPYC, Intel Xeon).", "r²SCAN+rVV10 single point, 3 runs (71 atoms): 429 to 939 s each on 8 vCPUs (AMD EPYC, Intel Xeon).", "rev-vdW-DF2 relaxation (71 atoms): 335 s on 8 vCPUs (Intel Xeon).", "rev-vdW-DF2 single point (71 atoms): 227 s on 8 vCPUs (Intel Xeon).", "vdW-DF2 relaxation (71 atoms): 267 s on 8 vCPUs (AMD EPYC).", "vdW-DF2 single point (71 atoms): 294 s on 8 vCPUs (Intel Xeon)."]}